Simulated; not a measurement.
{"material": "amorphous B₆₂N₂₉C₉ at 3.236 g/cm³", "nominal_atomic_percent": {"B": 62.0, "C": 9.0, "N": 29.0}, "how_its_cells_were_made": "Learned potentials (NEPs) cooled 6 melts of about 100 atoms (starting temperature 4600 to 4900 K) at 10 to 43 K/ps, at the stated density. Of several coolings of each, the amorphous one of lowest energy was annealed by the learned potential PET-MAD. The amorphous ones were 6 from NEP89. VASP, in r²SCAN+rVV10 without spin, then relaxed each glass's atoms at 0 K. Springs hindered gas molecules from forming while it was hot. The density is an input. So fast a quench leaves far more dangling bonds than a real film has, and the composition may really crystallise or unmix.", "cell": "Number 2 of 6. One cell's values scatter about the glass's.", "atoms_in_the_cell": {"B": 63, "C": 9, "N": 29}, "structure": {"method": "A learned potential's quench, last relaxed in r²SCAN+rVV10 by our DFT code.", "cubic_cell_side_angstrom": 8.497, "positions_angstrom": {"B": [[2.17, 2.91, 2.65], [3.48, 4.86, 8.13], [8.16, 1.37, 3.12], [1.95, 7.21, 8.38], [3.26, 1.91, 3.36], [8.24, 1.74, 1.37], [6.91, 0.85, 1.89], [8.39, 0.91, 8.1], [3.75, 5.07, 5.72], [7.62, 2.38, 4.25], [5.79, 1.34, 5.99], [1.08, 8.29, 2.03], [2.24, 5.51, 2.39], [4.28, 0.08, 7.55], [3.6, 3.57, 0.76], [8.07, 8.44, 4.49], [8.4, 3.32, 6.89], [0.46, 6.2, 0.83], [4.75, 5.55, 1.92], [5.23, 7.36, 5.68], [2.15, 3.86, 7.05], [5.72, 5.32, 7.45], [6.32, 7.08, 3.36], [7.03, 3.69, 0.98], [7.45, 4.02, 4.2], [1.19, 8.26, 4.93], [3.64, 0.21, 1.4], [5.53, 4.88, 4.32], [6.13, 2.87, 3.64], [0.11, 3.37, 5.22], [3.33, 1.56, 7.95], [3.32, 6.76, 2.31], [8.34, 6.41, 3.27], [0.24, 6.78, 7.56], [4.04, 8.08, 3.45], [8.22, 0.58, 6.11], [6.57, 7.78, 7.42], [0.62, 4.22, 2.37], [1.7, 1.73, 3.79], [6.7, 4.63, 2.64], [3.27, 0.78, 4.67], [5.73, 0.84, 4.19], [1.32, 5.9, 5.59], [3.35, 7.08, 6.97], [1.65, 4.04, 4.78], [1.75, 1.88, 6.19], [3.05, 7.13, 4.37], [5.58, 1.64, 2.53], [4.52, 3.11, 7.11], [4.28, 6.75, 0.63], [7.21, 4.5, 8.04], [6.68, 6.69, 0.57], [3.54, 3.76, 3.29], [5.82, 2.26, 0.73], [6.99, 7.64, 1.96], [6.22, 8.31, 0.58], [2.67, 0.03, 7.15], [6.74, 3.92, 6.53], [1.12, 3.71, 0.64], [2.15, 1.51, 0.65], [5.7, 3.34, 2.06], [7.37, 6.16, 5.61], [5.04, 2.92, 4.89]], "C": [[7.11, 1.11, 5.05], [2.39, 7.8, 1.38], [2.03, 4.33, 3.33], [0.86, 0.47, 3.46], [0.04, 7.17, 1.96], [4.14, 1.01, 2.55], [6.99, 1.33, 0.33], [6.68, 4.82, 5.27], [8.08, 4.93, 3.1]], "N": [[8.03, 8.15, 7.29], [1.66, 6.87, 4.6], [3.19, 6.27, 8.16], [6.2, 6.57, 6.59], [0.83, 0.92, 0.83], [4.56, 1.47, 4.98], [1.35, 5.12, 1.3], [0.17, 6.05, 6.31], [0.37, 1.74, 6.92], [3.86, 6.63, 5.61], [5.71, 2.79, 6.32], [8.41, 3.19, 1.41], [0.97, 3.9, 7.76], [4.24, 4.21, 4.59], [7.79, 5.89, 8.49], [7.55, 7.05, 4.33], [2.29, 4.81, 5.9], [2.95, 2.61, 6.88], [5.7, 5.68, 3.09], [5.36, 7.88, 4.17], [5.47, 0.11, 6.7], [4.5, 2.51, 0.03], [2.24, 0.51, 5.79], [5.45, 5.87, 0.48], [4.67, 8.21, 0.46], [2.31, 2.88, 1.18], [1.42, 2.61, 4.95], [4.43, 4.62, 7.03], [4.34, 4.08, 1.99]]}}, "density": {"method": "It's an input.", "g_per_cm3": 3.24}, "pressure": {"method": "The static pressure at that density, in r²SCAN+rVV10 by our DFT code.", "known_error": "It was within 1.5 GPa of VASP's in 19 films. It depends on the quench, and isn't a prediction of a deposited film's stress.", "caution": "Some of these results are doubtful; see the notes after them.", "gpa": 32.8, "notes_on_the_results": {"caution": ["At this density the quenched network is strongly compressed, so the values below aren't those of a film that is free of stress."]}}, "thermal_conductivity": {"method": "Calculated by the harmonic theory of Allen and Feldman, in r²SCAN+rVV10 without spin, by our plane-wave PAW DFT code. That relaxed the cell's atoms again at its volume, to 0.003 eV/Å, and found its force constants by perturbation theory, at 500 eV and the k-point (¼, ¼, ¼). They were interpolated to 4×4×4 wavevectors, with the long-ranged forces of the Born charges. A mode's diffusivity sums its couplings to the others by the heat flux, and we gave that sum's delta function a Gaussian's standard deviation of 2.6 meV, which is four spacings of the lower half of the modes. The modes have Bose–Einstein statistics, and the structure is frozen at every temperature. Anharmonicity, the long free paths of sound waves, any electrons' heat and a film's interfaces are left out.", "known_error": "It failed its check, and can read far too low. For 17 films of silicon nitride, silicon and carbon at room temperature, it gave a median 0.7 of the measured value, and 0.4 to 1.0 for eight in ten. It told them apart no better than one constant does. Hydrogenated silicon came out at a third of the measured value, and a bulk diamond-like carbon at under a tenth. Three carbon films read 0.8 to 1.5 at room temperature, and 0.4 to 0.9 at 100 K.", "cautions": ["Some of these results are doubtful; see the notes after them."], "at_300_k_w_per_m_k": 2.22, "along_x_y_and_z_at_300_k_w_per_m_k": [2.24, 2.21, 2.2], "by_temperature_w_per_m_k": {"100 K": 0.5, "150 K": 0.978, "200 K": 1.45, "250 K": 1.87, "300 K": 2.22, "400 K": 2.72, "500 K": 3.05, "600 K": 3.26}, "notes_on_the_results": {"cautions": ["In this cell, halving or doubling the Gaussian changes the value at 300 K by 16%.", "In this cell, halving or doubling the Gaussian changes the value at 100 K by 47%."]}}, "dielectric_response": {"method": "Perturbation theory in r²SCAN+rVV10 by our DFT code, on a shifted 2×2×2 mesh, with the ions' part from the harmonic modes at Γ. One soft mode can dominate that part in a cell.", "known_error": "These weren't checked against measurements, and defect levels in a quenched cell's gap can inflate them. In 16 cells the electronic constant was a median 7% above that of a method in VASP, and the static one 11%.", "electronic_dielectric_constant": 11.1, "static_dielectric_constant": 16.4, "mean_born_charges_e": {"B": 1.31, "C": -1.69, "N": -2.32}}, "run_times": ["r²SCAN+rVV10 relaxation, perturbation theory with a field and Allen–Feldman sums in our DFT code (101 atoms): 285 s on 16 vCPUs (AMD EPYC)."]}